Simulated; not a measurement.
{"formula": "RbH2PO4", "space_group": "Fdd2", "property": "Bader charges", "method": {"name": "r²SCAN, with Bader's analysis of the density", "program": "our DFT code", "known_error": "In our tests on over 100 crystals, our DFT code's and VASP's mean charges of an element differed by 0.01 e in the median, and by about 0.3 e at most, in perchlorates, where our DFT code's match a calculation with all the electrons."}, "notes": ["Sites are numbered by element in the order of the structure's list, and are given only where an element's atoms differ by 0.05 e or more.", "A Bader charge is not an oxidation state: in a salt it's usually smaller, and in an alloy it also counts how the atoms share the space.", "Our own script averages the atoms' charges, and gives any maximum of the density on a bond between two like atoms of a non-metal or metalloid to those atoms.", "The remaining notes are on the crystal's structure and ground state.", "The gap in r²SCAN is typically 20 to 30% too narrow, by our tests."], "values": {"mean_charges_e": {"Rb": 0.9, "H": 0.67, "P": 3.86, "O": -1.53}, "charges_of_unlike_sites_e": {"O1": -1.55, "O2": -1.5}, "mean_basin_volumes_Å3": {"Rb": 27.0, "H": 1.2, "P": 2.9, "O": 18.0}}, "structure": {"cell": {"a": 10.739, "b": 10.878, "c": 7.285}, "sites": [["Rb", "8a", 0, 0, 0], ["H", "16b", 0.0708, 0.2095, 0.6346], ["P", "8a", 0, 0, 0.5187], ["O", "16b", 0.0289, 0.3856, 0.1287], ["O", "16b", 0.1138, 0.0288, 0.3873]], "relaxed_in": "r²SCAN", "starting_structure": "a calculated one from the Materials Project"}, "ground_state": {"method": "r²SCAN", "program": "our DFT code", "energy_above_hull_meV_per_atom": 0, "magnetic_order": "none"}, "run_times": {"this_property": ["Our DFT code, r²SCAN single point with Bader charges (16 atoms, 192 k-points): 33 s on 4 vCPUs (AMD EPYC)."]}}